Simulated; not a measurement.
{"formula": "LaVO4", "space_group": "P2_1/c", "property": "the optical frequencies, with the atoms that move in each", "method": {"name": "lattice dynamics at Γ, starting from the crystal as relaxed in vdW-DF2", "program": "VASP 6.6.1", "run_in": "vdW-DF2", "as_run": ["VASP calculated the vibrations at Γ from displacements in vdW-DF2, for the relaxed crystal."], "in_general": "The harmonic frequencies at the zone centre of the primitive cell are calculated in the ground state's own method and magnetic order, for a metal or an insulator. They leave out the longitudinal shift, anharmonicity and the rest of the zone, so they can't show that a crystal is stable. Against 15 or more crystals' measurements, r²SCAN's and HSE06's highest frequency was typically 2 or 3% off, more if soft. Our DFT code gives the force constants, or VASP the forces on displaced atoms, from which our own scripts take them. The scripts impose the crystal's symmetry and the acoustic sum rule, and find the modes."}, "notes": ["VASP calculated the vibrations at Γ from displacements in vdW-DF2, for the relaxed crystal."], "values": {"lowest_optical_vibration_at_Γ_in_cm⁻¹": 66, "highest_vibration_at_Γ_without_the_longitudinal_shift_in_cm⁻¹": 841}, "structure": {"cell": {"a": 6.91, "b": 7.445, "c": 8.603, "beta": 126}, "sites": [["La", "4e", 0.1784, 0.1538, 0.2761], ["V", "4e", 0.314, 0.6621, 0.2001], ["O", "4e", 0.1168, 0.6559, 0.6136], ["O", "4e", 0.178, 0.0028, 0.7521], ["O", "4e", 0.3453, 0.6006, 0.0223], ["O", "4e", 0.3923, 0.2163, 0.1149]], "relaxed_in": "vdW-DF2", "starting_structure": "a measured one from the Crystallography Open Database"}, "notes_on_the_results": {"notes": ["Optical vibrations at Γ in cm⁻¹, each with the element that has the largest share of its kinetic energy: 66 (73% La), 68 (78% La), 77 (79% La), 82 (60% La), 88 (77% La), 96 (77% La), 100 (46% La), 101 (90% La), 110 (75% La), 120 (70% O), 122 (54% La), 131 (54% O), 136 (50% O), 143 (78% O), 143 (46% O), 144 (89% O), 150 (49% O), 150 (47% O), 157 (57% O), 160 (41% O), 165 (53% O), 177 (53% O), 180 (79% O), 180 (78% O), 190 (51% O), 206 (76% O), 206 (85% O), 212 (67% O), 217 (87% O), 223 (79% O), 234 (80% O), 237 (97% O), 241 (94% O), 282 (93% O), 282 (87% O), 296 (82% O), 300 (94% O), 317 (85% O), 320 (94% O), 334 (95% O), 338 (88% O), 347 (95% O), 353 (95% O), 363 (96% O), 374 (85% O), 377 (88% O), 383 (89% O), 397 (80% O), 405 (90% O), 410 (75% O), 415 (77% O), 415 (92% O), 455 (81% O), 726 (65% O), 729 (67% O), 733 (64% O), 746 (67% O), 754 (69% O), 754 (64% O), 769 (71% O), 782 (71% O), 791 (70% O), 791 (79% O), 798 (68% O), 809 (97% O), 810 (87% O), 818 (98% O), 826 (83% O), 841 (78% O). In a polar crystal these are the transverse frequencies.", "Each element's frequency in cm⁻¹, if one of its atoms moved in every primitive cell, all in step, with the other atoms held, as a root mean square over sites and directions: La 119, V 484 and O 462. The root mean square of all the frequencies at Γ, with the three acoustic ones as zero, is 428 cm⁻¹."]}, "run_times": {"this_calculation": ["VASP, vdW-DF2 forces in one displaced cell for Γ phonons, 36 runs (24 atoms, 30 k-points): 4.6 to 19 min each on 16 vCPUs, summing to 5.1 h."]}}